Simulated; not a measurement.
{"formula": "BaAu4Ge2", "space_group": "C2/m", "property": "plasma frequency and Fermi velocity", "method": {"name": "r²SCAN", "program": "The DFT code and BoltzTraP2 26.3.1", "known_error": "In our tests on 28 metals, its plasma frequencies missed the measured ones by 13% in the median and were mostly too high, most of all in the magnets Fe and FeSn, at 1.7 and 2.6 times the measured."}, "notes": ["BoltzTraP2 interpolated the bands from 1045 irreducible k-points. The sums over the Fermi surface are at 300 K, without spin–orbit coupling. The plasma frequency is Drude's, unscreened. All electrons are taken to have one mean free path λ, which isn't calculated. Correlations that make electrons heavier are left out."], "structure": {"cell": {"a": 7.245, "b": 6.509, "c": 6.975, "beta": 105.48}, "sites": [["Ba", "2a", 0, 0, 0], ["Au", "8j", 0.1654, 0.2345, 0.662], ["Ge", "4i", 0.4616, 0, 0.7934]], "relaxed_in": "r²SCAN", "starting_structure": "a calculated one from the Alexandria database"}, "values": {"plasma_frequency_eV": 3.82, "rms_fermi_velocity_1e5_m_per_s": 7.71, "resistivity_times_mean_free_path_1e-16_ohm_m2": 27.6, "lowest_plasma_frequency_eV": 2.9, "highest_plasma_frequency_eV": 4.32, "resistivity_times_mean_free_path_along_best_axis_1e-16_ohm_m2": 22.5, "resistivity_times_mean_free_path_along_worst_axis_1e-16_ohm_m2": 45.0}, "ground_state": {"method": "r²SCAN", "program": "dft", "energy_above_hull_meV_per_atom": 63, "magnetic_order": "none"}, "notes_on_the_results": {"notes": ["The plasma frequency is 4.32 eV at 8° from a, 4.10 along b and 2.90 at 8° from the normal to the ab plane, with a root mean square of 3.82. On their own k-mesh, these sums have 0.21 states per eV and atom at the Fermi level.", "The resistivity times λ is 22.5 × 10⁻¹⁶ Ω m² at 6° from a, 23.7 along b and 45.0 at 6° from the normal to the ab plane, with a harmonic mean of 27.6."]}, "run_times": {"this_property": ["r²SCAN single point with band energies, 5 runs (7 atoms, 300 k-points): from 12 s (bands at 150 k-points) to 39 s (bands at 1,045 k-points) on 16 vCPUs, summing to 1.8 min.", "BoltzTraP2, band interpolation and Boltzmann transport, 3 runs (7 atoms, 4 bands): from 9 s (150 irreducible k-points) to 11 s (1,045 irreducible k-points) on 4 vCPUs (AMD EPYC), summing to 31 s.", "Together these used 31 vCPU-minutes."]}}